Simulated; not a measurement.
{"formula": "NH4TcO4", "space_group": "I4_1/a", "property": "band gap under pressure", "method": {"name": "r²SCAN+rVV10, from cells of slightly less and more volume with the shape and atoms relaxed, at 0 K", "program": "dft", "known_error": "In our tests of r²SCAN on nine mostly stiff crystals without moments, the gap's dE/d ln V was on average 1.0 eV from the measured one and its dE/dP 7 meV per GPa, though a soft crystal's error per GPa can be many times that."}, "notes": ["Its molecules, chains or layers are only weakly bound to one another, so the modulus, and any slope per GPa, is rough.", "The remaining notes are on the crystal's structure and ground state.", "In a crystal of molecules, the gap in r²SCAN+rVV10 was typically 35 to 45% narrower than by G₀W₀ in our tests."], "caution": "Some of these results are doubtful; see the notes after them.", "values": {"gap_slope_with_pressure_meV_per_GPa": -33.7, "gap_slope_with_log_volume_eV": 0.9, "least_direct_gap_slope_with_log_volume_eV": 0.9, "hydrostatic_bulk_modulus_GPa": 26.7}, "structure": {"origin_choice": 2, "cell": {"a": 5.692, "c": 12.951}, "sites": [["N", "4a", 0, 0.25, 0.125], ["H", "16f", 0.1119, 0.1532, 0.1701], ["Tc", "4b", 0, 0.25, 0.625], ["O", "16f", 0.1195, 0.0348, 0.7013]], "relaxed_in": "r²SCAN+rVV10", "starting_structure": "a measured one from the Crystallography Open Database"}, "ground_state": {"method": "r²SCAN+rVV10", "program": "dft", "energy_above_hull_meV_per_atom": 97, "band_gap_eV": 3.79, "magnetic_order": "none"}, "notes_on_the_results": {"notes": ["With 2% less and more volume (steps of 0.02 in ln V), and the shape and atoms relaxed, the pressure changes by +0.57 and −0.50 GPa, which is a bulk modulus of 26.7 GPa. Each 1% of volume changes a by 0.22% and c by 0.57%.", "The r²SCAN+rVV10 gap changes by −18 meV when squeezed and by +18 meV when stretched, so dE/d ln V is 0.90 eV and dE/dP is −33.7 meV per GPa.", "The gap stays direct, so the least direct gap has nearly the same slope.", "A slope of under 1 eV in the volume is within the method's error, so even its sign is unsure.", "The remaining notes are on the crystal's structure and ground state.", "Its volume ends 5% smaller than in the measured structure from which it began. The calculation leaves out thermal and zero-point expansion."]}, "run_times": {"this_property": ["r²SCAN+rVV10 relaxation in a fixed cell, 5 runs (20 atoms, 200 k-points): from 5 s (1 step) to 13 s (4 steps) on 16 vCPUs, summing to 46 s.", "r²SCAN+rVV10 single point with band energies, 3 runs (20 atoms, 4×4×4 k-mesh): from 6 s to 8 s (both of those: bands at 44 k-points) on 16 vCPUs (Intel Xeon), summing to 20 s.", "Together these used 18 vCPU-minutes."]}}